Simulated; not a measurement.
{"formula": "Fe7Ir", "space_group": "P4/mmm", "property": "Bader charges", "method": {"name": "r²SCAN, with Bader's analysis of the density", "program": "our DFT code", "known_error": "In our tests on over 100 crystals, our DFT code's and VASP's mean charges of an element differed by 0.01 e in the median, and by about 0.3 e at most, in perchlorates, where our DFT code's match a calculation with all the electrons."}, "notes": ["Sites are numbered by element in the order of the structure's list, and are given only where an element's atoms differ by 0.05 e or more.", "A Bader charge is not an oxidation state: in a salt it's usually smaller, and in an alloy it also counts how the atoms share the space.", "Our own script averages the atoms' charges, and gives any maximum of the density on a bond between two like atoms of a non-metal or metalloid to those atoms.", "Electrons between the atoms, as in an electride, count as an atom's unless the density has a maximum there.", "The values leave out spin–orbit coupling.", "The remaining notes are on the crystal's structure and ground state.", "The magnetic orders were compared without spin–orbit coupling, which is strong on Ir, and can change which is lowest.", "r²SCAN can give a metal moments that are too large, or that the real one lacks, and can choose the wrong order."], "values": {"mean_charges_e": {"Fe": 0.18, "Ir": -1.24}, "charges_of_unlike_sites_e": {"Fe1": 0.02, "Fe2": 0.23, "Fe3": 0.06, "Fe4": 0.23}, "mean_basin_volumes_Å3": {"Fe": 11.3, "Ir": 18.6}}, "structure": {"cell": {"a": 4.107, "c": 5.793}, "sites": [["Fe", "1a", 0, 0, 0], ["Fe", "1b", 0, 0, 0.5], ["Fe", "1c", 0.5, 0.5, 0], ["Fe", "4i", 0, 0.5, 0.2444], ["Ir", "1d", 0.5, 0.5, 0.5]], "relaxed_in": "r²SCAN", "starting_structure": "a calculated one from the Open Quantum Materials Database"}, "ground_state": {"method": "r²SCAN", "program": "our DFT code", "energy_above_hull_meV_per_atom": 0, "magnetic_order": "ferromagnetic"}, "run_times": {"this_property": ["Our DFT code, r²SCAN single point with Bader charges (8 atoms, 864 k-points, spin-polarised): 76 s on 4 vCPUs (AMD EPYC)."]}}